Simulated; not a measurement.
{"fragment": "CHOH", "formula": "CH2O", "covered_by": "CH2CHCH2*, 3 in the cell, or 3.0 a nm²", "face": "Rh(111)", "about": "Part of a network of reactions for the thermal atomic layer deposition of Rh on itself. The slab was cut from the crystal at rev-vdW-DF2's lattice (a = 3.811 Å), and is 6.6 Å thick, with its lowest 50% of atoms held. In rev-vdW-DF2's tests of this slab with Cl, CO and an adatom, a finer k-mesh than the energies' moved an energy of adsorption by up to 0.01 eV (0.6%), a wider cell (where the site was the same) by 0.04 eV (2.1%), and more held layers by 0.06 eV (3.0%), where the percentages are of those energies' mean size. The clean slab has no moment in rev-vdW-DF2, but r²SCAN+rVV10 has a magnetic state that is 3 meV an atom lower, which isn't used.", "method": "Plane-wave PAW DFT in our DFT code. rev-vdW-DF2 made the structures and vibrations, from starts that learned potentials proposed, and r²SCAN+rVV10, optB88-vdW and RPBE are single points on those structures. optB88-vdW is close kin to rev-vdW-DF2, so their agreement shows little. RPBE has no dispersion, so it binds large fragments too weakly, to the slab and to each other. A star marks what is adsorbed. Energies are electronic, with no zero-point energy unless they say so. PET-MAD ran with D3 dispersion. The slab is Rh64, with its lowest 32 atoms held, in a cell of 1.01 nm² by 22.5 Å, with a dipole correction. Its k-mesh is 2×2 shifted for structures and 3×3 shifted for energies, which are extrapolated from a Gaussian smearing of 0.2 eV. Each energy had a search for lower electronic states. rev-vdW-DF2's also tested for a magnet, and the other methods have spin only where it found one. In a bond or a structure the slab's atoms are marked (s) and the layer's (l), and z is from the slab's highest atom under the layer alone. Atoms count as bonded within 1.22 times the sum of their covalent radii plus 0.1 Å, and hollows of different stacking aren't told apart. Wavenumbers are with the slab held still, so by the reduced mass the stretch of a bond to one of its atoms is too low, by up to about half where that atom is much the lighter. The layer is held still too, so the stretch of a heavy atom's bond to one of its light atoms can be several times too low. The layer's copies are spectators, and whatever the equation names is added to them. Every structure has that same count, which stay whole on the slab but are arranged anew, and its energy is taken against the layer alone, as its own search arranged it, which needn't be the lowest way. What is added can squeeze the spectators into the rest of a small cell, which can cost more than on a wide face at this coverage. Only a metal atom that is added, bare or in a complex, may bond to spectators, and not if one of its ligands is their like. Any other bond to one counts as another species, and so as another step. Whether such a layer would form, or last at a process's temperature, isn't tested here.", "the_layer_alone_in_rev-vdW-DF2": {"copies_by_their_bonds": {"C to 1 Rh (×3)": 3}}, "known_errors": ["Against 9 binding energies of H, O and small molecules on Ru, Rh and Ir, derived from measurements, the mean absolute error was 0.33 eV (29% of the mean size) in rev-vdW-DF2, 0.49 (43%) in r²SCAN+rVV10, 0.33 (29%) in optB88-vdW and 0.29 (25%) in RPBE. In rev-vdW-DF2, all of them were too strong. RPBE's error is mostly that of NH₃ and two alkanes, which it binds too weakly or not at all. In rev-vdW-DF2, 7 differences between them of over 0.2 eV (0.61 on average) were 25% off, and 100% had the right sign. So rev-vdW-DF2 missed our pass mark (0.2 eV and 25%, with differences under 50% off and 85% right in sign). Trends between faces are barely tested. No measured case had a halogen, a precursor or a large ligand, or was on Mo or a compound.", "That check is of clean faces. Among spectators only two values were checked, water's binding among O on Ru and CO's barrier to burning among O on Rh (with 0.44 of a layer, against the measured 0.5), and the mean absolute error was 0.18 eV (20% of the mean size) in rev-vdW-DF2, 0.33 (37%) in r²SCAN+rVV10, 0.18 (21%) in optB88-vdW and 0.27 (30%) in RPBE. These are too few for a pass.", "A lower arrangement may exist. A fragment that is no step's reactant has seldom had such a start.", "Of 161 random states and tops on covered faces, a search twice as long from another seed found one lower by over 0.1 eV for 29 (18%), by 1.12 eV at most, and only a higher one for 25. It found one for 1 of the 2 that had none.", "In 14 random cases with no spin in the narrower cells, VASP's r²SCAN+rVV10 gave the saddles' heights over their two ends within 0.008 eV of this program's on average (1.0% of their mean size), and 0.04 eV at worst."], "search": "The learned potential PET-MAD relaxed 72 starts, and then 32 changes to the lowest. Some were set aside, as it bonded to a spectator (2 starts); it broke up (1 start). Another learned potential relaxed the lowest again. DFT relaxed 5 of the proposed structures.", "reaction": "CH4(g) + H2O(g) → CHOH* + 2 H2(g)", "its_energy_eV": {"covered": {"rev-vdW-DF2": 1.31, "r²SCAN+rVV10": 1.36, "optB88-vdW": 1.3, "RPBE": 2.29, "range": "0.99 eV, 63% of their mean size (0.06 eV without RPBE)", "signs": "agree"}, "clean": {"rev-vdW-DF2": 1.21, "r²SCAN+rVV10": 1.27, "optB88-vdW": 1.21, "RPBE": 1.91}}, "rise_from_the_clean_face_eV": {"rev-vdW-DF2": 0.11, "r²SCAN+rVV10": 0.09, "optB88-vdW": 0.1, "RPBE": 0.38, "range": "0.29 eV, 171% of their mean size (0.02 eV without RPBE)", "signs": "agree"}, "in_rev-vdW-DF2": {"bonded": "C to 2 Rh", "bonded_on_the_clean_face": "C to 2 Rh", "bonds_to_the_slab_Å": {"C1–Rh(s)": [2.02, 2.07]}, "own_bonds_Å": {"C1–H2": 1.11, "C1–O3": 1.38, "O3–H4": 0.99}, "bader_charge_e": -0.18, "bader_charges_e": {"C1": 0.32, "H2": 0.02, "O3": -1.04, "H4": 0.52}, "work_function_eV": {"the_layer_alone": 4.13, "with_it": 4.3}, "wavenumbers_cm-1": "93 158 269 347 448 484 804 1040 1124 1331 2826 3288", "to_the_nearest_spectators_Å": ["H2–H(l) 2.29", "H4–H(l) 2.29", "C1–H(l) 2.68"], "structure_Å": "C1 0.00 0.00 1.46; H2 0.82 -0.55 1.97; O3 -0.79 0.50 2.47; H4 -1.48 1.07 2.04; Rh(s) -0.81 -1.10 -0.10; Rh(s) 0.50 1.19 -0.10; H(l) 2.76 0.57 2.41; H(l) -2.02 3.27 2.33; H(l) -1.29 -2.20 2.30"}, "run_times": ["a search for a fragment's layers with the learned potential PET-MAD (136 atoms): 3,012 s on 16 vCPUs (AMD EPYC).", "anneals by molecular dynamics, and relaxations with a learned potential, and not DFT (88 atoms): 107 s on one shared H100.", "relaxations with a learned potential, and not DFT, 2 runs (88 to 92 atoms): 1 to 2 s each on one shared H100.", "rev-vdW-DF2 relaxation of a slab in our DFT code, 10 runs (88 to 92 atoms): 83 to 278 s each on 16 vCPUs (AMD EPYC, Intel Xeon).", "rev-vdW-DF2 single point on a slab in our DFT code, with a search for lower electronic states, 4 runs (88 to 92 atoms): 24 to 322 s each on 16 vCPUs (AMD EPYC).", "a search for a fragment's poses with the learned potential PET-MAD (68 atoms): 130 s on 16 vCPUs (AMD EPYC).", "a search for a fragment's poses among spectators with the learned potential PET-MAD (92 atoms): 364 s on 16 vCPUs (AMD EPYC).", "r²SCAN+rVV10 single point on a slab in our DFT code, with a search for lower electronic states, 2 runs (88 to 92 atoms): 127 to 193 s each on 16 vCPUs (AMD EPYC).", "optB88-vdW single point on a slab in our DFT code, with a search for lower electronic states, 2 runs (88 to 92 atoms): 74 to 185 s each on 16 vCPUs (AMD EPYC, Intel Xeon).", "RPBE single point on a slab in our DFT code, with a search for lower electronic states, 2 runs (88 to 92 atoms): 41 to 48 s each on 16 vCPUs (AMD EPYC).", "rev-vdW-DF2 force constants of an adsorbate by finite differences in our DFT code (92 atoms): 311 s on 16 vCPUs (AMD EPYC)."]}